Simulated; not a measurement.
{"material": "amorphous La₁O₀.₉₁N₀.₃₉ on GaAs", "family": "amorphous insulators on silicon, germanium and other cubic channels", "design": {"channel": "GaAs", "host": "La", "guest": null, "share": 0.2, "nitrogen": 0.3}, "what": "one periodic stack of amorphous La₁O₀.₉₁N₀.₃₉ and GaAs(001), with two interfaces", "formula": "Ga48La51As40N23O54", "method": "A stack is periodic, with two abrupt interfaces on GaAs(001), and has no native oxide, interlayer, hydrogen or fixed charge. Both of the channel's faces end in Ga. The insulator has just enough extra anions to take the electrons of the faces' cut bonds. The insulator was melted and quenched between the faces by the learned potential PET-MAD, with every mass set to 25 u, under restraints that keep the channel whole, its back bonds free of anions, the anions apart and the film unpolarised. Then r²SCAN relaxed it for up to about eight steps at one k-point, with the channel's inner planes held, and lined up the two sides by the potentials at their atoms. The insulator's edges are medians over 6 cells of the glass alone, which PET-MAD quenched and r²SCAN relaxed. They are from PBE0 with 1/ε∞ of exact exchange, in one snapshot of PET-MAD's zero-point and 300 K vibrations. The channel's edges are HSE06's at r²SCAN's lattice, with the valence edge raised as spin–orbit coupling raises r²SCAN's. The code is our DFT code, but for the channel's lattice and spin–orbit shift and the glass's ε∞, which are VASP's.", "check_against_measurements": {"summary": "This method failed its check, against internal photoemission from one group on 12 channels and photoemission from seven groups on silicon. Between channels, a change in the insulator's conduction edge over the channel's valence edge was 0.68 eV off (root mean square), where 0.5 was allowed and predicting no change gives 0.70. A change of insulator was 0.69 eV off for electrons, against 0.64, and 0.87 for holes, against 0.92. Without silica, both were about twice as far off as predicting no change. Against internal photoemission, the conduction edges of insulators other than silica lay 0.5 eV too low on silicon, on average, and 0.5 eV too high on germanium. Barriers for holes were 0.7 eV too high on average, and Al₂O₃'s and HfO₂'s on silicon 0.9 to 2.3 eV too high. Nine of the alloy channels weren't compared, SiGe among them. The channel's gap, which the barrier for electrons subtracts, is unchecked, as are the density, the permittivity and the bonds.", "properties": {}}, "caveats": ["The potential feels no long-range field, and it sets where the ions near the interface end up, and so the interface's dipole. Melting eight pairs again in r²SCAN moved their mean barriers by up to 0.7 eV, and the standard errors leave that out.", "A stack has a gap if r²SCAN gives it over 0.3 eV at its one k-point. The others are averaged in, and the mean is unsound if they are the majority.", "By our own rule, a cell is partly crystallised if its cations' strongest Bragg peak is over half a perfect crystal's. Glassy ones have 0.15 to 0.4 of it, and some lie between.", "The hybrid's gaps of these glasses can miss those of real films by about 2 eV either way. Silica's is 9.9 eV against a measured 8.9 (Afanas'ev and Stesmans, 2000)."], "against_photoemission": "This very pair wasn't compared. In the check's AlLaO₃ on GaAs, the insulator's conduction edge over the channel's valence edge is 0.48 eV above one group's measured value, and the barrier for holes is 0.13 eV below what follows from that group's gap of the insulator. Nitrogen moves the valence edge, and this design may miss by another amount.", "this_stack": {"electron_barrier_ev": 0.812, "hole_barrier_ev": 0.758, "r2scan_gap_at_one_k_point_ev": 0.286}, "mean_of_all_stacks": {"electron_barrier_ev": 0.807, "hole_barrier_ev": 0.76, "percent_with_a_gap": 70.0}, "partly_crystallised": false, "strongest_bragg_peak_of_the_cations": 0.232, "mean_atom_of_the_channel_faces": {"bonds_to_insulator_anions": 1.688, "bonds_to_insulator_cations": 0.0, "bonds_along_the_face": 0.25, "share_with_under_four_bonds": 0.062}, "largest_force_left_ev_angstrom": 0.543, "quench_ps": 13.8, "structure_from_learned_potential": {"lattice_angstrom": [[11.336, 0.0, 0.0], [0.0, 11.336, 0.0], [0.0, 0.0, 35.945]], "sites_fractional": [["Ga", 0.9939, 0.9687, 0.4093], ["Ga", 0.2965, 0.3169, 0.4001], ["Ga", 0.018, 0.5275, 0.3846], ["Ga", 0.2359, 0.7466, 0.389], ["Ga", 0.5211, 0.0262, 0.3956], ["Ga", 0.7367, 0.2301, 0.3903], ["Ga", 0.4585, 0.4637, 0.398], ["Ga", 0.7826, 0.7922, 0.3985], ["As", 0.131, 0.3713, 0.3555], ["As", 0.3695, 0.1355, 0.3606], ["As", 0.1196, 0.8879, 0.3558], ["As", 0.3852, 0.6277, 0.3564], ["As", 0.6216, 0.3798, 0.3566], ["As", 0.8856, 0.1158, 0.3582], ["As", 0.6295, 0.8816, 0.3571], ["As", 0.865, 0.6358, 0.3535], ["Ga", 0.9989, 0.2455, 0.3164], ["Ga", 0.2513, 0.0053, 0.3171], ["Ga", 0.0028, 0.7557, 0.3155], ["Ga", 0.2535, 0.5041, 0.316], ["Ga", 0.4984, 0.2492, 0.3168], ["Ga", 0.7545, 0.0046, 0.3162], ["Ga", 0.5061, 0.7536, 0.3161], ["Ga", 0.7484, 0.5009, 0.315], ["As", 0.125, 0.125, 0.276], ["As", 0.375, 0.375, 0.276], ["As", 0.125, 0.625, 0.276], ["As", 0.375, 0.875, 0.276], ["As", 0.625, 0.125, 0.276], ["As", 0.875, 0.375, 0.276], ["As", 0.625, 0.625, 0.276], ["As", 0.875, 0.875, 0.276], ["Ga", 0.0, 0.0, 0.2365], ["Ga", 0.25, 0.25, 0.2365], ["Ga", 0.0, 0.5, 0.2365], ["Ga", 0.25, 0.75, 0.2365], ["Ga", 0.5, 0.0, 0.2365], ["Ga", 0.75, 0.25, 0.2365], ["Ga", 0.5, 0.5, 0.2365], ["Ga", 0.75, 0.75, 0.2365], ["As", 0.125, 0.375, 0.1971], ["As", 0.375, 0.125, 0.1971], ["As", 0.125, 0.875, 0.1971], ["As", 0.375, 0.625, 0.1971], ["As", 0.625, 0.375, 0.1971], ["As", 0.875, 0.125, 0.1971], ["As", 0.625, 0.875, 0.1971], ["As", 0.875, 0.625, 0.1971], ["Ga", 0.0, 0.25, 0.1577], ["Ga", 0.25, 0.0, 0.1577], ["Ga", 0.0, 0.75, 0.1577], ["Ga", 0.25, 0.5, 0.1577], ["Ga", 0.5, 0.25, 0.1577], ["Ga", 0.75, 0.0, 0.1577], ["Ga", 0.5, 0.75, 0.1577], ["Ga", 0.75, 0.5, 0.1577], ["As", 0.125, 0.125, 0.1183], ["As", 0.375, 0.375, 0.1183], ["As", 0.125, 0.625, 0.1183], ["As", 0.375, 0.875, 0.1183], ["As", 0.625, 0.125, 0.1183], ["As", 0.875, 0.375, 0.1183], ["As", 0.625, 0.625, 0.1183], ["As", 0.875, 0.875, 0.1183], ["Ga", 0.0071, 0.993, 0.078], ["Ga", 0.2426, 0.2554, 0.0787], ["Ga", 0.004, 0.5006, 0.0777], ["Ga", 0.2497, 0.7477, 0.0789], ["Ga", 0.4969, 0.0047, 0.0796], ["Ga", 0.745, 0.2533, 0.0776], ["Ga", 0.5012, 0.5011, 0.0772], ["Ga", 0.7561, 0.7452, 0.0787], ["As", 0.1261, 0.3803, 0.0357], ["As", 0.3702, 0.1351, 0.0392], ["As", 0.1234, 0.8594, 0.0369], ["As", 0.3686, 0.6209, 0.0389], ["As", 0.6211, 0.3752, 0.0328], ["As", 0.8852, 0.1341, 0.0378], ["As", 0.6142, 0.8653, 0.0413], ["As", 0.8902, 0.6294, 0.0349], ["Ga", 0.9664, 0.3037, 0.9968], ["Ga", 0.2716, 0.9774, 0.0056], ["Ga", 0.0512, 0.7072, 0.9836], ["Ga", 0.2494, 0.5084, 0.9913], ["Ga", 0.4412, 0.2868, 0.9948], ["Ga", 0.7415, 0.0027, 0.0133], ["Ga", 0.465, 0.7604, 0.9981], ["Ga", 0.8047, 0.461, 0.0028], ["O", 0.48, 0.552, 0.8907], ["N", 0.765, 0.729, 0.7265], ["O", 0.514, 0.736, 0.5037], ["O", 0.1337, 0.6266, 0.4005], ["La", 0.0881, 0.6668, 0.4633], ["O", 0.0763, 0.0786, 0.6506], ["N", 0.8972, 0.8529, 0.4296], ["O", 0.973, 0.0611, 0.5678], ["La", 0.2035, 0.6183, 0.7099], ["O", 0.9634, 0.4957, 0.4332], ["N", 0.2504, 0.4079, 0.753], ["O", 0.988, 0.303, 0.5008], ["O", 0.9465, 0.9911, 0.8896], ["La", 0.761, 0.7506, 0.9574], ["La", 0.3826, 0.3627, 0.688], ["La", 0.8623, 0.551, 0.7008], ["La", 0.7435, 0.9404, 0.6855], ["La", 0.7861, 0.024, 0.5831], ["La", 0.0205, 0.0798, 0.8375], ["La", 0.2298, 0.8539, 0.9322], ["La", 0.7913, 0.7911, 0.4926], ["N", 0.9923, 0.7897, 0.5091], ["La", 0.244, 0.2054, 0.9346], ["La", 0.0338, 0.8749, 0.6567], ["La", 0.9755, 0.7587, 0.8813], ["O", 0.7951, 0.2909, 0.4353], ["O", 0.259, 0.55, 0.8287], ["N", 0.8257, 0.1367, 0.8264], ["La", 0.4762, 0.0941, 0.6503], ["N", 0.6849, 0.0996, 0.6453], ["La", 0.5389, 0.2502, 0.561], ["La", 0.4272, 0.5066, 0.6003], ["N", 0.9828, 0.8102, 0.9477], ["La", 0.7369, 0.6604, 0.5968], ["O", 0.3735, 0.6979, 0.7616], ["La", 0.3562, 0.2278, 0.7669], ["O", 0.0331, 0.8755, 0.8226], ["O", 0.2055, 0.7406, 0.8776], ["O", 0.2125, 0.0928, 0.5165], ["La", 0.9588, 0.0239, 0.9518], ["O", 0.0842, 0.6559, 0.7681], ["O", 0.2708, 0.782, 0.4389], ["La", 0.5135, 0.8705, 0.5553], ["O", 0.233, 0.5971, 0.6015], ["O", 0.389, 0.9779, 0.6042], ["La", 0.5458, 0.5131, 0.509], ["O", 0.9136, 0.5588, 0.8739], ["N", 0.5783, 0.0597, 0.8751], ["N", 0.1919, 0.2404, 0.8327], ["O", 0.7433, 0.9782, 0.9623], ["O", 0.9193, 0.3592, 0.6635], ["O", 0.5786, 0.0604, 0.538], ["O", 0.183, 0.3797, 0.671], ["La", 0.6744, 0.1332, 0.4788], ["La", 0.6101, 0.7669, 0.7666], ["N", 0.071, 0.0679, 0.4424], ["La", 0.752, 0.5067, 0.4338], ["O", 0.7543, 0.2513, 0.5785], ["O", 0.4758, 0.242, 0.8225], ["O", 0.3182, 0.9573, 0.7957], ["La", 0.2188, 0.757, 0.8083], ["La", 0.0955, 0.4327, 0.7898], ["O", 0.0122, 0.2501, 0.9483], ["N", 0.3569, 0.1339, 0.7085], ["N", 0.8888, 0.0097, 0.731], ["O", 0.8061, 0.0071, 0.5027], ["La", 0.5262, 0.0161, 0.938], ["La", 0.819, 0.1821, 0.7602], ["O", 0.7108, 0.8281, 0.5568], ["La", 0.2712, 0.0701, 0.4572], ["La", 0.0588, 0.2356, 0.6946], ["O", 0.7142, 0.5517, 0.6574], ["La", 0.5572, 0.6781, 0.6755], ["N", 0.171, 0.6174, 0.959], ["La", 0.9191, 0.8291, 0.7648], ["La", 0.3802, 0.0733, 0.8473], ["O", 0.0243, 0.6248, 0.6751], ["La", 0.2004, 0.3572, 0.5232], ["La", 0.2793, 0.5512, 0.8914], ["O", 0.6354, 0.4988, 0.5699], ["O", 0.6311, 0.1304, 0.4138], ["La", 0.5558, 0.4853, 0.9447], ["N", 0.9655, 0.3127, 0.7524], ["O", 0.1672, 0.0349, 0.9646], ["O", 0.4944, 0.3678, 0.7445], ["O", 0.5613, 0.682, 0.9638], ["N", 0.3511, 0.3998, 0.9652], ["N", 0.2038, 0.2362, 0.8676], ["N", 0.7593, 0.7659, 0.8936], ["La", 0.3093, 0.7878, 0.6268], ["O", 0.1425, 0.5567, 0.5135], ["O", 0.5388, 0.8782, 0.7058], ["La", 0.3454, 0.9263, 0.7277], ["O", 0.7703, 0.5311, 0.9549], ["O", 0.5266, 0.5248, 0.4408], ["O", 0.2333, 0.2753, 0.4464], ["O", 0.3323, 0.0202, 0.9073], ["O", 0.3893, 0.5695, 0.674], ["O", 0.4722, 0.9711, 0.4424], ["La", 0.8914, 0.418, 0.9166], ["La", 0.0758, 0.4542, 0.6225], ["N", 0.5244, 0.7118, 0.6122], ["N", 0.2258, 0.8148, 0.6879], ["La", 0.1586, 0.0833, 0.5916], ["O", 0.8305, 0.8616, 0.6329], ["O", 0.7037, 0.3984, 0.8931], ["N", 0.4959, 0.3046, 0.6308], ["O", 0.6492, 0.3159, 0.5081], ["O", 0.7644, 0.5533, 0.4949], ["O", 0.6038, 0.6014, 0.8052], ["La", 0.7231, 0.3096, 0.6374], ["La", 0.65, 0.2415, 0.852], ["La", 0.6871, 0.5982, 0.862], ["La", 0.011, 0.0044, 0.5062], ["La", 0.0086, 0.2764, 0.4398], ["La", 0.423, 0.5086, 0.7856], ["O", 0.9206, 0.5489, 0.5799], ["O", 0.7523, 0.8418, 0.8038], ["La", 0.0738, 0.6903, 0.5615], ["La", 0.7467, 0.9486, 0.8581], ["La", 0.4808, 0.7589, 0.4426], ["N", 0.3818, 0.885, 0.9759], ["La", 0.8364, 0.3963, 0.5358], ["N", 0.1332, 0.8584, 0.6015], ["N", 0.4031, 0.4021, 0.5422], ["O", 0.1389, 0.3099, 0.5815], ["O", 0.4674, 0.1966, 0.9517], ["O", 0.6916, 0.7139, 0.4348]]}, "structure_after_r2scan": {"lattice_angstrom": [[11.336, 0.0, 0.0], [0.0, 11.336, 0.0], [0.0, 0.0, 35.945]], "sites_fractional": [["Ga", 0.988, 0.967, 0.4075], ["Ga", 0.2942, 0.3114, 0.3999], ["Ga", 0.0163, 0.5254, 0.3857], ["Ga", 0.2327, 0.7431, 0.3892], ["Ga", 0.5203, 0.0196, 0.3952], ["Ga", 0.7339, 0.2267, 0.3895], ["Ga", 0.4556, 0.4582, 0.3966], ["Ga", 0.7783, 0.7862, 0.3986], ["As", 0.1279, 0.37, 0.3552], ["As", 0.369, 0.1309, 0.3601], ["As", 0.1175, 0.8841, 0.3555], ["As", 0.3826, 0.6265, 0.3559], ["As", 0.6199, 0.3765, 0.3555], ["As", 0.8832, 0.1135, 0.3573], ["As", 0.6289, 0.8777, 0.3564], ["As", 0.865, 0.6339, 0.3535], ["Ga", 0.998, 0.2448, 0.3165], ["Ga", 0.25, 0.0032, 0.3173], ["Ga", 0.0016, 0.7533, 0.3155], ["Ga", 0.251, 0.5025, 0.3163], ["Ga", 0.4968, 0.2462, 0.3167], ["Ga", 0.7526, 0.0024, 0.316], ["Ga", 0.5044, 0.7516, 0.3162], ["Ga", 0.7473, 0.4995, 0.3154], ["As", 0.125, 0.125, 0.276], ["As", 0.375, 0.375, 0.276], ["As", 0.125, 0.625, 0.276], ["As", 0.375, 0.875, 0.276], ["As", 0.625, 0.125, 0.276], ["As", 0.875, 0.375, 0.276], ["As", 0.625, 0.625, 0.276], ["As", 0.875, 0.875, 0.276], ["Ga", 0.0, 0.0, 0.2365], ["Ga", 0.25, 0.25, 0.2365], ["Ga", 0.0, 0.5, 0.2365], ["Ga", 0.25, 0.75, 0.2365], ["Ga", 0.5, 0.0, 0.2365], ["Ga", 0.75, 0.25, 0.2365], ["Ga", 0.5, 0.5, 0.2365], ["Ga", 0.75, 0.75, 0.2365], ["As", 0.125, 0.375, 0.1971], ["As", 0.375, 0.125, 0.1971], ["As", 0.125, 0.875, 0.1971], ["As", 0.375, 0.625, 0.1971], ["As", 0.625, 0.375, 0.1971], ["As", 0.875, 0.125, 0.1971], ["As", 0.625, 0.875, 0.1971], ["As", 0.875, 0.625, 0.1971], ["Ga", 0.0, 0.25, 0.1577], ["Ga", 0.25, 0.0, 0.1577], ["Ga", 0.0, 0.75, 0.1577], ["Ga", 0.25, 0.5, 0.1577], ["Ga", 0.5, 0.25, 0.1577], ["Ga", 0.75, 0.0, 0.1577], ["Ga", 0.5, 0.75, 0.1577], ["Ga", 0.75, 0.5, 0.1577], ["As", 0.125, 0.125, 0.1183], ["As", 0.375, 0.375, 0.1183], ["As", 0.125, 0.625, 0.1183], ["As", 0.375, 0.875, 0.1183], ["As", 0.625, 0.125, 0.1183], ["As", 0.875, 0.375, 0.1183], ["As", 0.625, 0.625, 0.1183], ["As", 0.875, 0.875, 0.1183], ["Ga", 0.0061, 0.9933, 0.0778], ["Ga", 0.2422, 0.2553, 0.0785], ["Ga", 0.0038, 0.5008, 0.0776], ["Ga", 0.2497, 0.748, 0.0792], ["Ga", 0.4964, 0.0051, 0.0796], ["Ga", 0.7445, 0.2526, 0.0776], ["Ga", 0.5009, 0.5015, 0.0772], ["Ga", 0.7563, 0.7457, 0.0784], ["As", 0.1251, 0.3801, 0.0354], ["As", 0.3705, 0.1354, 0.0394], ["As", 0.1225, 0.8585, 0.0375], ["As", 0.3691, 0.6225, 0.0392], ["As", 0.6204, 0.376, 0.0334], ["As", 0.8852, 0.1343, 0.0374], ["As", 0.6139, 0.8655, 0.0409], ["As", 0.8894, 0.6302, 0.0346], ["Ga", 0.9614, 0.3027, 0.9964], ["Ga", 0.2676, 0.9796, 0.006], ["Ga", 0.0455, 0.7114, 0.9844], ["Ga", 0.2493, 0.5102, 0.9924], ["Ga", 0.4465, 0.2888, 0.9961], ["Ga", 0.7397, 0.0055, 0.0123], ["Ga", 0.4646, 0.7629, 0.998], ["Ga", 0.8004, 0.4615, 0.0023], ["O", 0.4496, 0.5424, 0.8892], ["N", 0.7359, 0.7032, 0.7262], ["O", 0.4921, 0.7102, 0.5048], ["O", 0.1367, 0.6192, 0.4011], ["La", 0.0937, 0.6554, 0.4651], ["O", 0.0714, 0.064, 0.6525], ["N", 0.8894, 0.8553, 0.4291], ["O", 0.9698, 0.0399, 0.5655], ["La", 0.1827, 0.5951, 0.7096], ["O", 0.9621, 0.4936, 0.4342], ["N", 0.2291, 0.3906, 0.7581], ["O", 0.9786, 0.2816, 0.5007], ["O", 0.9354, 0.9989, 0.8833], ["La", 0.7559, 0.7493, 0.9573], ["La", 0.378, 0.3535, 0.6906], ["La", 0.8436, 0.5307, 0.6979], ["La", 0.7212, 0.9199, 0.6865], ["La", 0.7832, 0.9962, 0.5774], ["La", 0.9886, 0.0781, 0.8197], ["La", 0.2226, 0.8508, 0.9339], ["La", 0.7895, 0.7715, 0.4929], ["N", 0.9878, 0.7716, 0.5096], ["La", 0.2466, 0.2065, 0.9391], ["La", 0.0169, 0.8617, 0.658], ["La", 0.9676, 0.7668, 0.8796], ["O", 0.7972, 0.2916, 0.4325], ["O", 0.2263, 0.5339, 0.8311], ["N", 0.7887, 0.1184, 0.8174], ["La", 0.4548, 0.0838, 0.6538], ["N", 0.6576, 0.1031, 0.6651], ["La", 0.5257, 0.2242, 0.5613], ["La", 0.408, 0.4798, 0.5992], ["N", 0.982, 0.8156, 0.9472], ["La", 0.7186, 0.625, 0.5933], ["O", 0.3577, 0.6765, 0.7691], ["La", 0.3237, 0.2068, 0.7684], ["O", 0.0103, 0.8615, 0.8183], ["O", 0.1933, 0.7415, 0.8778], ["O", 0.2048, 0.0807, 0.5156], ["La", 0.9502, 0.0304, 0.9456], ["O", 0.0607, 0.6318, 0.7669], ["O", 0.2695, 0.7829, 0.4386], ["La", 0.5013, 0.8431, 0.5567], ["O", 0.2144, 0.5726, 0.6041], ["O", 0.3799, 0.959, 0.6062], ["La", 0.5315, 0.4863, 0.5078], ["O", 0.9126, 0.5588, 0.8702], ["N", 0.5641, 0.052, 0.8726], ["N", 0.1606, 0.2332, 0.8423], ["O", 0.7398, 0.9836, 0.9616], ["O", 0.9033, 0.3416, 0.6697], ["O", 0.5675, 0.0339, 0.5376], ["O", 0.1754, 0.3769, 0.6748], ["La", 0.6536, 0.0991, 0.4785], ["La", 0.5841, 0.735, 0.7669], ["N", 0.071, 0.0619, 0.4407], ["La", 0.7482, 0.4975, 0.4341], ["O", 0.7385, 0.2156, 0.5814], ["O", 0.4436, 0.2423, 0.8267], ["O", 0.2949, 0.9434, 0.7968], ["La", 0.2019, 0.7409, 0.8081], ["La", 0.0726, 0.4203, 0.792], ["O", 0.0013, 0.2512, 0.9475], ["N", 0.306, 0.125, 0.7101], ["N", 0.868, 0.9728, 0.7344], ["O", 0.7982, 0.9869, 0.5052], ["La", 0.5213, 0.0137, 0.9375], ["La", 0.7998, 0.1584, 0.7498], ["O", 0.7023, 0.7989, 0.5553], ["La", 0.269, 0.0609, 0.4564], ["La", 0.0797, 0.207, 0.6979], ["O", 0.6949, 0.5292, 0.6558], ["La", 0.543, 0.6652, 0.6732], ["N", 0.1652, 0.6178, 0.9606], ["La", 0.8961, 0.7911, 0.765], ["La", 0.3621, 0.0659, 0.849], ["O", 0.004, 0.6097, 0.6744], ["La", 0.1884, 0.3353, 0.5245], ["La", 0.252, 0.5447, 0.8934], ["O", 0.6227, 0.4629, 0.5693], ["O", 0.6273, 0.1282, 0.4124], ["La", 0.5459, 0.4894, 0.9399], ["N", 0.977, 0.2436, 0.7612], ["O", 0.1605, 0.0382, 0.9661], ["O", 0.4717, 0.3352, 0.7489], ["O", 0.5539, 0.6842, 0.9621], ["N", 0.3513, 0.3986, 0.9672], ["N", 0.2012, 0.2546, 0.8727], ["N", 0.7539, 0.7633, 0.8947], ["La", 0.2928, 0.7671, 0.6288], ["O", 0.136, 0.5412, 0.5151], ["O", 0.511, 0.8592, 0.7061], ["La", 0.3215, 0.9111, 0.7286], ["O", 0.7626, 0.5271, 0.9543], ["O", 0.5196, 0.5171, 0.4403], ["O", 0.2334, 0.2675, 0.4462], ["O", 0.3228, 0.0216, 0.9091], ["O", 0.3782, 0.5557, 0.6782], ["O", 0.4803, 0.9659, 0.4434], ["La", 0.8821, 0.4196, 0.9142], ["La", 0.0584, 0.4255, 0.6241], ["N", 0.5091, 0.6877, 0.6093], ["N", 0.2072, 0.7954, 0.6906], ["La", 0.1514, 0.0607, 0.5914], ["O", 0.8128, 0.8623, 0.6323], ["O", 0.7004, 0.3974, 0.8883], ["N", 0.4772, 0.2833, 0.6323], ["O", 0.6352, 0.2828, 0.5071], ["O", 0.75, 0.5304, 0.4961], ["O", 0.5876, 0.5652, 0.8035], ["La", 0.7076, 0.288, 0.6401], ["La", 0.6312, 0.2372, 0.8475], ["La", 0.7, 0.6036, 0.8548], ["La", 0.0054, 0.9916, 0.5031], ["La", 0.0064, 0.2699, 0.4394], ["La", 0.4017, 0.4793, 0.7937], ["O", 0.9063, 0.5154, 0.58], ["O", 0.7294, 0.7813, 0.8109], ["La", 0.0587, 0.6684, 0.5631], ["La", 0.731, 0.9397, 0.8548], ["La", 0.476, 0.7458, 0.444], ["N", 0.3782, 0.887, 0.9765], ["La", 0.8213, 0.3655, 0.5354], ["N", 0.1208, 0.837, 0.6043], ["N", 0.3895, 0.3762, 0.542], ["O", 0.1311, 0.2845, 0.5841], ["O", 0.4697, 0.1962, 0.953], ["O", 0.6869, 0.7069, 0.4345]]}, "definitions": "The barrier for holes is the channel's valence edge less the insulator's, and that for electrons is the insulator's conduction edge less the channel's. By our own rule, the glass's valence edge passes over one filled level for every 20 anions, which in oxides usually puts it 0.2 to 0.7 eV under the highest, and with nitrogen can put it further. Its conduction edge passes over up to as many empty levels that are spread over fewer than ten atoms.", "run_times": ["r²SCAN and HSE06 on the channel's crystal in our DFT code (8 atoms): 46 s on 16 vCPUs (Intel Xeon).", "melt, quench and vibrations of the glass with PET-MAD, 6 runs (92 atoms): 809 to 1,671 s each on 4 vCPUs (AMD EPYC, Intel Xeon).", "r²SCAN relaxation of the glass in our DFT code, 6 runs (92 atoms): 412 to 1,314 s each on 16 vCPUs (AMD EPYC).", "levels of the glass in our DFT code, once with HSE06 and twice with dielectric-dependent PBE0, 6 runs (92 atoms): 327 to 481 s each on 16 vCPUs (AMD EPYC).", "melt and quench of the insulator on the channel with PET-MAD, 10 runs (216 atoms): 580 to 2,804 s each on 16 vCPUs (AMD EPYC, Intel Xeon).", "r²SCAN relaxation of the stack in our DFT code, 10 runs (216 atoms): 360 to 957 s each on 16 vCPUs (AMD EPYC, Intel Xeon)."]}